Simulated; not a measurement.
{"formula": "Rb2BaPuO5", "space_group": "Immm", "property": "relaxed structure and formation energy", "method": {"name": "r²SCAN+U (U = 1 eV on Pu)", "program": "dft", "known_error": "On 18 oxides and halides of Np and Pu in our tests, each left out of the fit of its elements' energies, it missed measured formation enthalpies by 0.04 eV per atom on average, but, partly against estimated enthalpies, it put some halides 0.05 to 0.27 too low."}, "notes": ["A learned potential took the relaxation's first steps, and DFT finished it. No distortion of lower symmetry was looked for, except any that an order of spins or orbitals brings, so the crystal may be unstable against one.", "The values with spin–orbit coupling rest on a further run, with no atom moved and the spins started along c. All the others leave it out.", "The hull is built from a list of measured and predicted phases of these elements, in the same method. Most of those were relaxed by a learned potential and then loosely by DFT, which in a few left the potential's cell as it was.", "The energies of the metals with a U, and of O₂, F₂ and Cl₂, each have a shift that is fitted to measured formation enthalpies.", "The density takes Pu's mass number as 244.", "A label such as O1 counts that element's sites, in the structure's order.", "The formation energy is relative to bcc Rb, bcc Ba, Pu's fitted energy and O₂'s fitted energy.", "Our list of phases has no other structure of this formula, so none was compared.", "The moments on plutonium are the spins alone, without the orbital moment, which opposes the spin and is usually as large or larger. The real moments on plutonium, and their order, may be quite different, or they may vanish.", "Plutonium has no stable isotope, so this crystal is radioactive.", "Its gap is called direct or indirect in the zone of the magnetic cell, which is twice as large as the crystal's primitive cell and folds its bands.", "The formation energy isn't corrected for spin–orbit coupling.", "In our tests on NpO₂ and PuO₂, the gap in r²SCAN+U was 0.9 to 1.4 eV too narrow (against the measured gaps in McCleskey et al., J. Appl. Phys. 113, 013515, 2013).", "r²SCAN+U can choose the wrong magnetic order, or give one to a crystal that really has none."], "caution": "Some of these results are doubtful; see the notes after them.", "values": {"formation_energy_eV_per_atom": -2.533, "energy_above_hull_meV_per_atom": 20, "band_gap_eV": 1.38, "gap_is_direct": false, "least_direct_gap_eV": 1.45, "density_g_per_cm3": 6.06, "volume_Å3_per_atom": 19.24, "magnetic_order": "antiferromagnetic", "kind_of_order_is_decided_in_this_method": true, "net_moment_μB_per_formula_unit": 0.0, "band_gap_with_spin_orbit_eV": 1.32, "dimensions_of_bonding": 3, "is_polar": false, "nearest_neighbours_Å": {"Pu–O": 2.02, "Rb–O": 2.82, "Ba–O": 2.99}, "neighbours": {"Rb": "7 O (2 at 2.82, 1 at 2.92 and 4 at 3.02 Å)", "Ba": "10 O (8 at 2.99 and 2 at 3.04 Å)", "Pu": "6 O (4 at 2.02 and 2 at 2.14 Å) [PuO₆ octahedron, angles 87 to 93°]", "O1": "2 Pu at 2.14 Å (180° apart), 2 Rb at 2.92 Å and 2 Ba at 3.04 Å", "O2": "1 Pu at 2.02 Å, 3 Rb (1 at 2.82 and 2 at 3.02 Å) and 2 Ba at 2.99 Å"}, "shortest_distances_of_other_pairs_Å": {"Rb–Pu": 3.62, "Ba–Pu": 3.72, "Rb–Rb": 3.8}, "lowest_mixture_of_other_formulas": [{"formula": "Rb5PuO6", "space_group": "C2/m", "share_of_atoms": 0.333, "formation_energy_eV_per_atom": -2.041, "structure_is_from": "Alexandria"}, {"formula": "Ba3PuO6", "space_group": "P2_1/c", "share_of_atoms": 0.278, "formation_energy_eV_per_atom": -3.025, "structure_is_by_analogy": true}, {"formula": "Rb2PuO4", "space_group": "I4/mmm", "share_of_atoms": 0.194, "formation_energy_eV_per_atom": -2.441, "structure_is_from": "the Materials Project"}, {"formula": "RbBaPuO4", "space_group": "I4mm", "share_of_atoms": 0.194, "formation_energy_eV_per_atom": -2.868, "structure_is_from": "Alexandria"}], "energy_above_that_mixture_meV_per_atom": 20}, "structure": {"cell": {"a": 4.284, "b": 6.071, "c": 13.318}, "sites": [["Rb", "4i", 0, 0, 0.2805], ["Ba", "2b", 0, 0.5, 0.5], ["Pu", "2d", 0.5, 0, 0.5], ["O", "2c", 0.5, 0.5, 0], ["O", "8l", 0, 0.2582, 0.1041]], "relaxed_in": "r²SCAN+U (U = 1 eV on Pu)", "before_relaxation": {"source": "a calculated one from the Alexandria database", "space_group": "Immm", "cell": {"a": 4.268, "b": 6.165, "c": 13.545}, "sites": [["Rb", "4i", 0, 0, 0.28], ["Ba", "2b", 0, 0.5, 0.5], ["Pu", "2d", 0.5, 0, 0.5], ["O", "2c", 0.5, 0.5, 0], ["O", "8l", 0, 0.2614, 0.1044]]}}, "notes_on_the_results": {"notes": ["Through its 10 O, Ba shares faces with 2 Ba and 4 Pu, and corners with 2 Ba. Through its 6 O, Pu shares faces with 4 Ba, and corners with 2 Pu (Pu–O–Pu 180°). That count leaves out Rb.", "The relaxed crystal is itself among the listed phases, one from Alexandria.", "Occupations of the f shells' natural orbitals, out of 1 for each spin, with U = 1 eV on Pu: Pu, majority 0.99, 0.98, 0.55, 0.49, 0.26, 0.21, 0.18 and minority 0.31 × 2, 0.21, 0.15, 0.14, 0.10, 0.00. These 5f orbitals are found without spin–orbit coupling, which would mix them, so the real states are combinations of them.", "The electrons with a U may settle in several states, and this is the lowest that a search found in this cell."]}, "run_times": {"relaxation_and_ground_state": ["The learned potential PET-OMat, first guess at the structure, which DFT may not use (9 atoms): 8 s on 4 vCPUs (AMD EPYC).", "r²SCAN+U single point, 19 runs: from 8 s (9 atoms, 48 k-points, light settings) to 55 s (9 atoms, 240 k-points, spin-polarised) on 4 vCPUs (Intel Xeon), summing to 9.3 min.", "r²SCAN+U single point, 2 runs (spin-polarised): 13 s (9 atoms, 48 k-points) and 40 s (18 atoms, 120 k-points) on 16 vCPUs (Intel Xeon).", "r²SCAN+U search for the lowest filling of the orbitals, 2 runs (spin-polarised, light settings): 11 s (9 atoms, 16 k-points) and 18 s (18 atoms, 8 k-points) on 4 vCPUs (Intel Xeon).", "r²SCAN+U relaxation (9 atoms, 48 k-points, spin-polarised, 6 steps): 94 s on 4 vCPUs (Intel Xeon).", "r²SCAN+U single point with band energies, 3 runs (18 atoms, spin-polarised): from 18 s (3×3×3 k-mesh, bands at 12 k-points) to 37 s (120 k-points, bands at 14 k-points) on 16 vCPUs, summing to 79 s.", "r²SCAN+U+SOC single point with band energies (18 atoms, 3×3×3 k-mesh, bands at 12 k-points): 2.7 min on 16 vCPUs (Intel Xeon).", "Together these used 2.1 vCPU-hours."]}}